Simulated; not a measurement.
{"formula": "Y2Pt4GaSn3", "space_group": "P-4m2", "property": "vacancy", "of": {"defect": "Y vacancy", "charge": 0}, "method": {"name": "r²SCAN supercell, relaxed in a fixed cell", "program": "dft", "known_error": "In 25 pure metals the vacancy's energy was 0.3 eV from the measured one on average and up to 1.1 eV off; no alloy or metallic compound was checked, and of magnetic compounds only two oxides, whose O vacancies were 0.3 and 0.9 eV too high."}, "notes": ["The values leave out spin–orbit coupling."], "structure": {"cell": {"a": 4.392, "c": 10.838}, "sites": [["Y", "2g", 0, 0.5, 0.254], ["Pt", "1a", 0, 0, 0], ["Pt", "1b", 0.5, 0.5, 0], ["Pt", "2g", 0, 0.5, 0.6289], ["Ga", "1c", 0.5, 0.5, 0.5], ["Sn", "1d", 0, 0, 0.5], ["Sn", "2g", 0, 0.5, 0.8648]], "relaxed_in": "r²SCAN", "starting_structure": "a guess, made by putting other elements into a known structure and scaling its cell"}, "values": {"formation_energy_with_its_atom_put_in_its_element_eV": null, "element_as": null, "change_of_net_moment_muB": null}, "ground_state": {"method": "r²SCAN", "program": "dft", "energy_above_hull_meV_per_atom": 109, "magnetic_order": "none"}, "notes_on_the_results": {"notes": ["Its energy isn't settled. Of the 27 atoms over 5.6 Å away, it moves 1 by more than the 0.5 Å that is allowed. The largest such move is Pt's 0.52 Å, so the supercell may be too small for it, or the crystal unstable. In a supercell of 50 atoms that repeats every 9.8 Å, the calculation gave 3.32 eV for the vacancy, against hcp Y (space group P6_3/mmc, ferromagnetic in r²SCAN, unlike the real metal; the moments lower that metal by about 40 meV per Y atom). The vacancy is set against the supercell relaxed without it, which lies 0.15 eV under the undistorted crystal. A lone vacancy's energy in this crystal may be very different, so nothing here counts as a value. A learned potential (PET-OMat) finds the crystal itself ready to distort, as DFT does, so DFT started from the undistorted crystal. Other minima weren't looked for, and one may be lower."]}, "run_times": {"this_property": ["The learned potential PET-OMat, relaxations of a supercell with a vacancy (49 atoms, 1 defect position): 82 s on 16 vCPUs (AMD EPYC).", "r²SCAN relaxation in a fixed cell, 2 runs (18 k-points): 84 s (50 atoms, 7 steps) and 2.4 min (49 atoms, 10 steps) on 16 vCPUs (AMD EPYC).", "r²SCAN single point, 4 runs: from 2.0 min (49 atoms, 18 k-points, spin-polarised) to 9.9 min (49 atoms, 144 k-points) on 16 vCPUs, summing to 18 min.", "r²SCAN single point, 2 runs (10 atoms): 32 s (90 k-points) and 4.8 min (720 k-points) on 4 vCPUs (Intel Xeon).", "Together these used 6.5 vCPU-hours.", "Its runs, timed or not, include those on the perfect crystal, but not any shared ones behind its element's energy."]}}